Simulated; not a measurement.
{"material": "ScIr₂ on 6H-SiC(000-1)", "family": "contacts to silicon carbide", "design": {"semiconductor": "6H-SiC", "face": "(000-1)", "contact": "ScIr2"}, "name": "ScIr₂ on 6H-SiC(000-1)", "semiconductor": "6H-SiC", "semiconductor_face": "(000-1)", "contact": "ScIr2", "contact_structure": "relaxed from COD 2310175", "contact_space_group": "Fd-3m", "spin": "none, so any magnetic order is left out", "terminating_element": null, "segregated_element": null, "method": "Periodic cells of alternating semiconductor and contact, each with two interfaces and its own orientation of the contact, which takes the strain. The learned potential PET-MAD chose each cell's endings and arrangement. Our DFT code then relaxed all but the semiconductor's middle in r²SCAN (PAW, 480 eV). A barrier joins r²SCAN's Fermi level to the bulk's HSE06 band edges through the electrostatic potential in that middle, with spin–orbit coupling in the valence edge. It is the named face's, and the interface energy is the mean of that face's and the opposite one's. The interface energy is against the bulk semiconductor and the strained contact, whose strain energy is the learned potential's, at the chemical potentials given, which are in the middle of any range that is left free, and against the pure element for any added atoms. That with no reservoir has each cell at the potentials that favour it least, of those that the two crystals allow. A relaxation has settled once its forces are under 0.12 eV/Å and the next step promises under 0.03 eV, or once they are under 0.35 eV/Å and two steps have gained under 0.03 eV.", "check_against_measurements": {"summary": "This method failed its comparison with measurements on such contacts. Against 8 published barriers of cleanly laid or reacted contacts on bare 6H-SiC, it was 0.39 eV off (root mean square), and 0.18 eV too high on average. Seven more, on oxygen-covered 3C-SiC, were 0.71 eV too low. Over all 15, the difference between two contacts was 0.51 eV off, which is worse than the 0.41 eV of predicting none, and had the right sign in only 12 of 23 pairs that differ by 0.2 eV or more. Most compounds, and interface energies, are unchecked. The calculated gaps are 0.11 to 0.14 eV under the measured ones in Hara's thesis (Kyoto University). So these values are this method's, and aren't known to be a real contact's.", "properties": {}}, "notes": ["with one cell, the barrier is that of the arrangement found, and another search could give a different one", "on this polar face the barrier is rough, as the potential's slope in the semiconductor's middle is followed in a straight line to the face", "every interface is clean and at 0 K; the search lets the outer 3 to 4 Å of each crystal mix, which for a reactive metal can take up most or all of the contact, as that may be only 11 Å thick", "the search is short and can miss the lowest arrangement, and the barriers have no image lowering or band bending", "the k-mesh is shifted to leave out the zone's centre, so states at a band's very edge aren't sampled; a negative barrier means that the Fermi level lies in the band, and its size is rough", "VASP supplied the band edges' small steps from the k-mesh to the true extrema, and the spin–orbit shift", "the search could add or remove outer atoms, so the element that meets the contact needn't be the one that usually ends this face"], "electron_barrier_eV": 0.93, "hole_barrier_eV": 1.98, "hse06_band_gap_eV": 2.91, "interface_energy_J_per_m2": 0.9, "interface_energy_with_no_reservoir_J_per_m2": 1.25, "values_are": "means over the cells", "cells_without_a_result": 0, "barrier_standard_error_eV": 0.27, "barrier_standard_error_is": "from the 0.27 eV by which such a contact's cells usually scatter", "chemical_potentials_against_the_elements_eV": {"Si": -0.36, "C": -0.36, "Sc": -1.24, "Ir": -0.62}, "cells": [{"contact_face": "(111)", "contact_strains_percent": [2.4, 2.4], "area_angstrom2": 24.6, "formula": "C24Ir12Sc6Si27", "electron_barrier_eV": 0.93, "hole_barrier_eV": 1.98, "interface_energy_J_per_m2": 0.9, "rough_electron_barrier_at_the_opposite_face_eV": 1.27, "k_mesh": [6, 6, 1], "largest_force_eV_per_angstrom": 0.088, "relaxation_settled": true, "thickest_mixed_layer_angstrom": 0.0, "contact_atoms": 18, "contact_atoms_over_3.6_angstrom_from_the_semiconductors": 11, "structure_from_the_learned_potential": {"lattice_angstrom": [[4.615, 2.664, 0.0], [-4.615, 2.664, 0.0], [-1.504, 0.916, 34.35]], "species": ["Ir", "Ir", "Ir", "Sc", "Sc", "Ir", "Si", "Si", "Si", "C", "C", "C", "Si", "Si", "Si", "C", "C", "C", "Si", "Si", "Si", "C", "C", "C", "Si", "Si", "Si", "C", "C", "C", "Si", "Si", "Si", "C", "C", "C", "Si", "Si", "Si", "C", "C", "C", "Si", "Si", "Si", "C", "C", "C", "Si", "Si", "Si", "C", "C", "C", "Si", "Si", "Si", "Ir", "Ir", "Ir", "Sc", "Ir", "Sc", "Ir", "Ir", "Ir", "Sc", "Ir", "Sc"], "cartesian_positions_angstrom": [[-0.589, 4.947, -14.714], [1.504, 3.345, -14.714], [-0.921, 2.341, -14.702], [-3.088, 3.548, -13.29], [3.068, 3.55, -12.528], [0.001, 3.557, -12.423], [0.052, 1.932, -10.446], [1.379, 4.41, -10.442], [-1.43, 4.32, -10.44], [3.077, 3.555, -9.949], [-3.077, 3.555, -9.855], [0.001, 3.554, -9.546], [3.076, 3.555, -7.948], [-3.076, 3.554, -7.911], [0.001, 3.554, -7.747], [-1.562, 2.647, -7.254], [-0.005, 0.033, -7.254], [1.568, 2.655, -7.253], [-1.551, 2.654, -5.352], [-0.002, 0.018, -5.353], [1.556, 2.658, -5.352], [1.539, 0.888, -4.717], [-1.538, 0.888, -4.712], [0.001, 3.553, -4.739], [1.538, 0.888, -2.831], [-1.538, 0.888, -2.831], [0.0, 3.553, -2.831], [0.0, 1.776, -2.204], [1.538, 4.441, -2.204], [-1.538, 4.441, -2.204], [0.0, 1.776, -0.317], [1.538, 4.441, -0.317], [-1.538, 4.441, -0.317], [-1.538, 2.664, 0.307], [0.0, 0.0, 0.307], [1.538, 2.664, 0.307], [-1.538, 2.664, 2.2], [0.0, 0.0, 2.2], [1.538, 2.664, 2.2], [0.0, 1.776, 2.831], [1.538, 4.441, 2.831], [-1.538, 4.441, 2.831], [0.0, 1.775, 4.713], [1.538, 4.439, 4.719], [-1.539, 4.44, 4.713], [1.539, 0.891, 5.349], [-1.534, 0.884, 5.349], [-0.005, 3.549, 5.35], [-1.533, 0.881, 7.233], [-0.008, 3.547, 7.234], [1.538, 0.893, 7.233], [-1.547, 2.654, 7.857], [-4.605, 2.659, 7.862], [1.535, 2.672, 7.863], [-1.866, 2.483, 9.711], [-4.296, 2.473, 9.718], [1.548, 3.031, 9.719], [-0.415, 3.316, 11.237], [-1.13, 0.648, 11.258], [1.523, 1.358, 11.258], [1.555, 4.414, 12.951], [-0.016, 1.827, 13.367], [-1.528, 4.398, 13.879], [-3.671, 3.127, 15.398], [-1.509, 1.514, 15.476], [0.657, 3.125, 15.514], [-1.506, 4.41, 17.004], [-3.043, 1.835, 17.571], [0.022, 1.765, 17.981]]}, "structure_relaxed_in_r2scan": {"lattice_angstrom": [[4.615, 2.664, 0.0], [-4.615, 2.664, 0.0], [-1.543, 0.948, 34.297]], "species": ["Ir", "Ir", "Ir", "Sc", "Sc", "Ir", "Si", "Si", "Si", "C", "C", "C", "Si", "Si", "Si", "C", "C", "C", "Si", "Si", "Si", "C", "C", "C", "Si", "Si", "Si", "C", "C", "C", "Si", "Si", "Si", "C", "C", "C", "Si", "Si", "Si", "C", "C", "C", "Si", "Si", "Si", "C", "C", "C", "Si", "Si", "Si", "C", "C", "C", "Si", "Si", "Si", "Ir", "Ir", "Ir", "Sc", "Ir", "Sc", "Ir", "Ir", "Ir", "Sc", "Ir", "Sc"], "cartesian_positions_angstrom": [[-0.629, 4.942, -14.687], [1.506, 3.37, -14.732], [-0.954, 2.326, -14.688], [-3.092, 3.544, -13.281], [3.063, 3.542, -12.466], [0.022, 3.527, -12.44], [0.06, 1.916, -10.43], [1.387, 4.425, -10.437], [-1.45, 4.315, -10.438], [3.074, 3.55, -9.933], [-3.078, 3.553, -9.811], [-0.002, 3.555, -9.55], [3.075, 3.557, -7.945], [-3.082, 3.553, -7.9], [0.0, 3.553, -7.755], [-1.56, 2.651, -7.243], [-0.012, 0.027, -7.242], [1.565, 2.657, -7.244], [-1.552, 2.654, -5.35], [-0.005, 0.017, -5.35], [1.554, 2.66, -5.351], [1.537, 0.889, -4.713], [-1.54, 0.889, -4.707], [-0.001, 3.553, -4.733], [1.538, 0.888, -2.831], [-1.538, 0.888, -2.831], [0.0, 3.553, -2.831], [0.0, 1.776, -2.204], [1.538, 4.441, -2.204], [-1.538, 4.441, -2.204], [0.0, 1.776, -0.317], [1.538, 4.441, -0.317], [-1.538, 4.441, -0.317], [-1.538, 2.664, 0.307], [0.0, 0.0, 0.307], [1.538, 2.664, 0.307], [-1.538, 2.664, 2.2], [0.0, 0.0, 2.2], [1.538, 2.664, 2.2], [0.0, 1.776, 2.831], [1.538, 4.441, 2.831], [-1.538, 4.441, 2.831], [0.002, 1.776, 4.714], [1.54, 4.44, 4.72], [-1.537, 4.44, 4.713], [1.541, 0.892, 5.344], [-1.531, 0.884, 5.345], [-0.003, 3.55, 5.346], [-1.535, 0.886, 7.232], [-0.009, 3.552, 7.233], [1.537, 0.898, 7.231], [-1.549, 2.659, 7.855], [-4.606, 2.664, 7.858], [1.534, 2.677, 7.86], [-1.877, 2.46, 9.713], [-4.269, 2.484, 9.716], [1.525, 3.057, 9.72], [-0.438, 3.33, 11.228], [-1.116, 0.637, 11.246], [1.537, 1.38, 11.245], [1.546, 4.413, 12.869], [-0.009, 1.842, 13.337], [-1.547, 4.4, 13.856], [-3.806, 3.057, 15.353], [-1.556, 1.578, 15.4], [0.677, 3.071, 15.487], [-1.557, 4.436, 17.011], [-3.026, 1.861, 17.51], [-0.021, 1.811, 17.94]]}}], "notes_on_the_results": {"notes": ["the search could add or remove atoms at the chemical potentials given, as if from a reservoir, and the interface energy includes what that gained; had the two crystals been their only source, with pure elements left over, the same cells would give 1.25 J/m², or less if those elements reacted in turn"]}, "run_times": ["structure search with the learned potential PET-MAD (69 atoms): 299 s on 16 vCPUs (AMD EPYC).", "r²SCAN relaxation in our DFT code (69 atoms): 148 s on 16 vCPUs (Intel Xeon).", "r²SCAN single point in our DFT code (69 atoms): 171 s on 16 vCPUs (Intel Xeon)."]}